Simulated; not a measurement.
{"property": "migration barrier of a dopant or an impurity", "host": "MgO", "host_structure": "rock-salt", "guest": "Ar", "defect": "interstitial Ar", "charge": 0, "unpaired_electrons": 0, "choice_of_charge": "Only this charge was tried. It needn't be the stable one at a given Fermi level.", "definition": "The highest point of the lowest path that was found on which the guest can travel without end in at least one direction, counted from the defect's lowest form (a form is a relaxed local minimum), at a fixed charge and spin. As for diffusion in equilibrium, the path needn't pass through that form, though a guest that starts there has to get out of it first. The guest may take a host atom's site while that atom stays beside it (within 3.3 Å for the lowest form, unless the path has a lower one, and about 4.7 Å on the way, or 0.3 Å more in the larger cell). It leaves out the energy to form the defect, and any trapping at others.", "method": "Plane-wave PAW DFT in our DFT code, on the host's r²SCAN lattice, with the supercell fixed and all atoms free. Forms were relaxed from many starts and joined by climbing-image elastic bands, in r²SCAN at 420 eV, in 128 sites with one mean-value k-point. The search then went on from its low forms and hops in 250 sites with the Γ point. In all it took 65 relaxations and 41 bands in r²SCAN. r²SCAN's barrier is from single points on the deciding structures, at 520 eV with one mean-value k-point. HSE06's adds to each of those the change from r²SCAN to HSE06 in the 128-site cell, where both relaxed the forms and the bands. HSE06 had no search of its own. The barrier has no spin polarisation. Single points at 420 eV, with the searches' k-points, then tested the lowest form and the highest saddle against r²SCAN's triplet and, if that lay under 2.5 eV above, against a start with opposite spins. Warnings about magnetism can come from those. There is no zero-point, thermal, spin–orbit or added dispersion term.", "known_errors": "Against measured barriers of interstitials, r²SCAN missed 13 in covalent semiconductors, mostly silicon, by 0.11 eV on average (at worst 0.75 too low); 5 of H, Li and He in TiO₂, SnO₂ and In₂O₃ by 0.42 eV on average (at worst 1.15 too low); and 10 loosely measured ones, most in nitrides, by 0.43 eV on average (at worst 1.15 too low). HSE06 did about as well. None was of a halogen or in HfO₂, ZrO₂ or Al₂O₃, and a measured barrier can include trapping or be along a harder direction. The search can miss a lower form or path. A second one, with other random starts and twice the effort, moved 3 of 97 barriers by over 0.1 eV. VASP, on the same structures, came within 0.02 eV of 18 r²SCAN barriers of closed-shell defects in hosts with a gap, on average, and 0.11 at worst.", "migration_barrier_eV": {"r2SCAN": 0.48, "HSE06": 0.46}, "r2SCAN_barrier_is_for_travel": "in all three dimensions", "directions": {"about": "These are r²SCAN's as relaxed, and those by extent count from form A. Directions and planes are in the conventional cell, and stand for their equivalents, which together may span more dimensions than one path does. All but the lowest had a lighter search, and so are upper bounds.", "r2SCAN_barriers_by_extent_of_travel_eV": {"in all three dimensions": 0.48}}, "path": {"about": "Structures and energies here are r²SCAN's as relaxed, before the final single points, and energies count from form A. A letter stands for all of a form's copies by symmetry, and a hop may be taken either way. Up to five of the lowest forms are listed, with those on the path. Other atoms than those named may lie well off their sites.", "forms": {"A": {"r2SCAN_energy_eV": 0.0, "is": "Ar 0.8 Å from a site of O, with a displaced O atom 2.1 Å from it. Nearest to the guest are 1 O at 2.15 Å, 3 Mg at 2.16 Å and 3 O at 2.51 Å."}, "B": {"r2SCAN_energy_eV": 0.03, "is": "Ar between the sites. Nearest to the guest are 4 Mg at 2.19 Å and 4 O at 2.24 to 2.25 Å."}}, "hops": [{"hop": 1, "between": ["A", "B"], "largest_moves": "Ar by 1.1 Å and O by 1.0 Å", "r2SCAN_energies_along_it_eV": [0.0, 0.11, 0.09, 0.04, 0.03]}, {"hop": 2, "between": ["B", "B"], "largest_moves": "Ar by 2.1 Å", "r2SCAN_energies_along_it_eV": [0.03, 0.08, 0.26, 0.48, 0.27, 0.06, 0.03], "is_the_highest": true}], "a_sequence_of_hops_that_repeats": [1, 2, 1], "at_the_highest_saddle": "Nearest to the guest are 2 Mg at 2.09 Å, 2 O at 2.18 Å, 4 O at 2.59 Å and at least 4 Mg at 2.59 Å."}, "r2SCAN_as_relaxed_by_sites_in_the_supercell_eV": {"128": 0.59, "250": 0.48, "128, for the larger cell's form and saddle": 0.59}, "structures": {"about": "The cells are the host's r²SCAN ones. The atoms are those within 4.5 Å of the guest, in Å from it, as r²SCAN relaxed them. The saddle needn't lie beside the lowest form.", "space_group": "Fm-3m (225)", "conventional_cell_ang": [[4.204, 0.0, 0.0], [0.0, 4.204, 0.0], [0.0, 0.0, 4.204]], "supercell_ang": [[0.0, 10.511, 10.511], [10.511, 0.0, 10.511], [10.511, 10.511, 0.0]], "lowest_form": ["Ar 0.00 0.00 0.00", "O 1.24 -1.24 1.24", "Mg -2.03 -0.52 0.52", "Mg 0.52 -0.52 -2.03", "Mg 0.52 2.03 0.52", "O -1.75 -0.46 -1.75", "O -1.75 1.75 0.46", "O 0.46 1.75 -1.75", "Mg 0.47 -2.73 0.47", "Mg 0.47 -0.47 2.73", "Mg 2.73 -0.47 0.47", "Mg -1.67 1.67 -1.67", "O 0.44 -2.52 -1.68", "O -1.68 -2.52 0.44", "O -1.68 -0.44 2.52", "O 2.52 -0.44 -1.68", "O 0.44 1.68 2.52", "O 2.52 1.68 0.44", "Mg -1.68 -2.54 -1.68", "Mg -1.68 1.68 2.54", "Mg 2.54 1.68 -1.68", "O 0.30 -2.77 2.77", "O 2.77 -2.77 0.30", "O 2.77 -0.30 2.77", "O -3.90 -0.44 0.44", "O 0.44 -0.44 -3.90", "O 0.44 3.90 0.44", "Mg -1.66 -2.58 2.58", "Mg 2.58 -2.58 -1.66", "Mg 2.58 1.66 2.58", "Mg -1.71 -0.44 -3.81", "Mg -3.81 -0.44 -1.71", "Mg -3.81 1.71 0.44", "Mg 0.44 1.71 -3.81", "Mg -1.71 3.81 0.44", "Mg 0.44 3.81 -1.71", "Mg 2.44 -2.44 2.44", "O -1.67 1.67 -3.78", "O -3.78 1.67 -1.67", "O -1.67 3.78 -1.67"], "highest_saddle": ["Ar 0.00 0.00 0.00", "Mg 1.48 1.48 0.00", "Mg -1.48 -1.48 0.00", "O 1.54 -1.54 0.00", "O -1.54 1.54 0.00", "O 1.12 1.12 2.05", "O -1.12 -1.12 2.05", "O 1.12 1.12 -2.05", "O -1.12 -1.12 -2.05", "Mg 1.15 -1.15 2.02", "Mg -1.15 1.15 2.02", "Mg 1.15 -1.15 -2.02", "Mg -1.15 1.15 -2.02", "O 3.31 1.09 0.00", "O -1.09 -3.31 0.00", "O -3.31 -1.09 0.00", "O 1.09 3.31 0.00", "Mg 3.34 -1.12 0.00", "Mg 1.12 -3.34 0.00", "Mg -3.34 1.12 0.00", "Mg -1.12 3.34 0.00", "Mg 3.22 1.05 2.13", "Mg -1.05 -3.22 2.13", "Mg -3.22 -1.05 2.13", "Mg 1.05 3.22 2.13", "Mg 3.22 1.05 -2.13", "Mg -1.05 -3.22 -2.13", "Mg 1.05 3.22 -2.13", "Mg -3.22 -1.05 -2.13", "O 3.24 -1.06 2.13", "O 1.06 -3.24 2.13", "O -1.06 3.24 2.13", "O -3.24 1.06 2.13", "O 3.24 -1.06 -2.13", "O 1.06 -3.24 -2.13", "O -3.24 1.06 -2.13", "O -1.06 3.24 -2.13", "Mg 1.05 1.05 4.14", "Mg -1.05 -1.05 4.14", "O 1.05 -1.05 4.14", "Mg 1.05 1.05 -4.14", "Mg -1.05 -1.05 -4.14", "O -1.05 1.05 4.14", "O 1.05 -1.05 -4.14", "O -1.05 1.05 -4.14"]}, "warnings_in_any_run_including_those_set_aside": {"cutoff_below_recommended": "The cutoff of 420 eV is below the recommended 510 eV.", "neb_end_point": "The last end point has a residual force of 0.0533 eV/Å, so the barrier from this end point is underestimated.", "lost_moment": "An atom or the cell lost its initial magnetic moment."}, "run_times": ["a first look at one charge, with several r²SCAN relaxations side by side, in our DFT code (129 atoms): 142 s on 16 vCPUs (AMD EPYC).", "a stretch of the search, which is many r²SCAN relaxations and elastic bands, in our DFT code, 2 runs (129 to 251 atoms): 1,442 to 5,363 s each on 16 vCPUs (AMD EPYC).", "r²SCAN single point, in our DFT code, 2 runs (129 atoms): 22 to 28 s each on 16 vCPUs (AMD EPYC).", "r²SCAN single point, at the higher cutoff and on the finer mesh, in our DFT code, 3 runs (251 atoms): 52 to 65 s each on 16 vCPUs (AMD EPYC).", "relaxations in r²SCAN and then in HSE06, in our DFT code, 2 runs (129 atoms): 143 to 156 s each on 16 vCPUs (AMD EPYC).", "elastic bands in r²SCAN and then in HSE06, with their ends' relaxations, in our DFT code (129 atoms): 599 s on 16 vCPUs (AMD EPYC).", "HSE06 single point, in our DFT code (129 atoms): 139 s on 16 vCPUs (AMD EPYC).", "r²SCAN single points that test a closed shell against spin-polarised states, in our DFT code, 3 runs (129 to 251 atoms): 71 to 130 s each on 16 vCPUs (AMD EPYC)."]}